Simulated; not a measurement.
{"formula": "HfZrO4", "space_group": "Cmmm", "property": "point defect", "of": {"defect": "Si on Zr's site"}, "method": {"name": "HSE06 supercell at one k-point, with the atoms relaxed from where r²SCAN left them after a search in PBEsol, and corrected for its size, with r²SCAN's changes of energy in a larger supercell of 144 atoms", "program": "VASP 6.6.1, with our DFT code for the band gap and the permittivities, and pydefect 0.10.1 for the correction", "known_error": "This sort of defect wasn't checked systematically, but donors' levels deeper than 0.1 eV were 0.3 eV from measured ones on average, and anion vacancies' 0.5 eV; it binds localised holes less deeply than our study in r²SCAN, by up to 2 eV in the widest gaps; those tests had no larger supercell and no relaxation in the hybrid. This method failed a later check on impurities of many sorts, though it would have passed without the cases in Ge. It missed 11 of 52 measured levels, and we allowed at most a fifth. With each missed one put at a band edge, it was off by 17% of the gap on average, and a guess of mid-gap by 24%. That leaves out 54 more, which it hadn't settled or hadn't been run for. Of the 33 in hosts other than Ge it missed 2, and was off by 9%, against that guess's 24%."}, "notes": ["Charges from +4 to −2 were calculated, in a supercell of 72 atoms whose images lie 9.7 Å apart. There, at one mean-value k-point, away from Γ, VASP relaxed 34 defect structures with PBEsol, and then, with r²SCAN, the best at each charge that the defect held. A relaxation stops, often at its first step in the second functional, once it is predicted to gain under 4 meV more in the first or 8 meV in the second, and that gain is counted. One that runs out of steps may have up to 50 meV left. The size correction (after Kumagai and Oba) uses a static permittivity of 27 to 32 by axis.", "An electron that might trap itself beside it wasn't sought. This Si has no valence electron left to give once the defect's charge is 0, so at +4 the further holes are on the host's atoms. Only the nearest neighbours are listed, so longer bonds may be left out.", "The remaining notes are on the crystal's structure and ground state.", "The gap in r²SCAN is typically 20 to 30% too narrow, by our tests."], "caution": "Some of these results are doubtful; see the notes after them.", "structure": {"cell": {"a": 6.856, "b": 6.871, "c": 3.238}, "sites": [["Hf", "2a", 0, 0, 0], ["Zr", "2c", 0.5, 0, 0.5], ["O", "4g", 0.3043, 0, 0], ["O", "4j", 0, 0.1935, 0.5]], "relaxed_in": "r²SCAN", "starting_structure": "a calculated one from the Materials Project"}, "values": {"host_band_gap_eV": 5.31, "stable_charges": null, "transition_levels": [{"charges": "+4/+1", "above_valence_band_eV": 0.72, "below_conduction_band_eV": 4.58}, {"charges": "+1/0", "above_valence_band_eV": 0.75, "below_conduction_band_eV": 4.56}, {"charges": "0/-1", "above_valence_band_eV": null, "below_conduction_band_eV": null}, {"charges": "-1/-2", "above_valence_band_eV": null, "below_conduction_band_eV": null}]}, "ground_state": {"method": "r²SCAN", "program": "our DFT code", "energy_above_hull_meV_per_atom": 52, "magnetic_order": "none"}, "notes_on_the_results": {"notes": ["VASP then relaxed the perfect cell and eight of the defect's structures in HSE06, on the same lattice. The perfect cell's atoms moved by up to 0.01 Å, which gained 0.01 eV, and the defect's structures were given the same moves beforehand. The valence-band top is the perfect cell's highest level, moved by r²SCAN's step from its k-point to the true top. The gap of 5.31 eV is HSE06's by our DFT code on r²SCAN's structure, plus the 0.01 eV by which relaxing widened it at the cell's k-point. These values leave out spin–orbit coupling, which hardly changes the ground state's gap.", "The study in r²SCAN has these doubts. At a charge of −1, but for the move of the conduction-band bottom to HSE06's, electrons are bound hardly more deeply than in the perfect crystal, if at all, and may lie on the host. So that charge isn't counted. By this method a hole also traps itself in the perfect crystal, by 0.34 eV, so no more than the rest of its depth binds it to the defect. Whether a charge more negative than 0 is stable isn't known, since that turns on an energy that this method can't give. The hybrid started only from its structures, so a level beside a charge of −1 isn't settled here either.", "With r²SCAN, VASP also relaxed the states that are stable or nearly so in a larger supercell, of 144 atoms whose images lie 13.7 Å apart, and corrected them likewise. That changed their energies by +0.09 eV at +2, −0.07 eV at +1, −0.07 eV at 0, +0.04 eV at −1 and +0.06 eV at −2. HSE06 wasn't run in that cell, and its energies at those charges are given the same changes. A still larger cell might move a level by up to as much again, either way.", "As the Fermi level rises through the gap, the defect's charge seems to go from +4 to +1, then 0, then −1, then −2. (+4/+1) lies 0.72 eV above the valence-band top and 4.58 eV below the conduction-band bottom. It takes more than one electron at once (negative U), and there the charge +3 lies 0.28 eV higher and +2 lies 0.07 eV higher. (+1/0) lies 0.75 eV above the valence-band top and 4.56 eV below the conduction-band bottom. (0/−1) isn't settled, and came out 4.96 eV above the valence-band top and 0.35 eV below the conduction-band bottom. (−1/−2) isn't settled, and came out 5.20 eV above the valence-band top and 0.11 eV below the conduction-band bottom.", "Counting from the valence-band top, the study from r²SCAN's energies, in HSE06's gap of 5.30 eV on r²SCAN's structure, has (+2/+1) unsettled at 0.08 eV; (+1/0) at 0.99 eV; (0/−1) at 4.79 eV. That study's energy at a charge of +1 isn't plain r²SCAN's, whose self-interaction tends to spread a carrier. The trapped hole's energy is taken from its orbital, as calculated in the same structure without that carrier. Not all of that study's levels are settled.", "At a charge of 0, it has 6 O at 1.85 to 1.94 Å, where Zr had 6 O at 2.10 Å. At a charge of −1, with one unpaired electron and 77% of the atoms' spin on two Zr, it has 6 O at 1.82 to 2.03 Å, where Zr had 6 O at 2.10 Å. At a charge of +1, with one unpaired electron and 77% of the atoms' spin on one O, it has 6 O at 1.80 to 1.97 Å, where Zr had 6 O at 2.10 Å. At a charge of −2, it has 3 O at 1.82 to 1.86 Å, where Zr had 6 O at 2.10 Å (of which 3 O are now 2.62 to 2.71 Å away), and lies 0.4 Å off the site. At a charge of +4, it has 4 O at 1.60 to 1.71 Å, where Zr had 6 O at 2.10 Å (of which 2 O are now 2.45 to 3.01 Å away), and lies 0.8 Å off the site, and 2 O atoms have moved 1.2 to 1.5 Å off their sites, and two O have formed a bond of 1.40 Å.", "At a charge of +2 it can rearrange, but the best such structure that was found misses being stable by 0.07 eV where it comes nearest: it has 6 O at 1.72 to 1.91 Å, where Zr had 6 O at 2.10 Å, and lies 0.3 Å off the site, and one O atom has moved 0.9 Å off its site, and two O have formed a bond of 1.51 Å.", "The defect's own relaxation in HSE06 gained 1.83 eV at +4, 0.79 eV at +3, 0.03 eV at +2, 0.02 eV at +1, 0.01 eV at 0, 0.02 eV at −1 and 0.03 eV at −2. With self-interaction taken out, the study in r²SCAN traps a hole 0.99 eV from the valence-band top, at a charge of +1. Methods can differ by half an eV or more on such a carrier, even on one structure.", "The following capture's numbers are only for information, and aren't settled, since one of its two states isn't counted as stable. At a charge of +4 the defect can capture an electron from the conduction-band bottom, which frees 4.30 eV. The atoms then rearrange, by 11.2 amu^½ Å in mass-weighted distance, and give 3.78 eV to phonons, so the emission peaks at 0.52 eV. Of that relaxation, 0.41 eV is the correction for the cell's size, mostly for the ions' polarisation beyond it. The motion and its forces are only those within the cell. An atom moves by 1.5 Å or more, so that distance is too long if a like site lies nearer. By the forces that set off that motion, the phonons' mean energy is 40 meV, and so the Huang–Rhys factor is 95. That makes the band 0.91 eV wide at half its height in the cold, and 1.14 eV at 300 K. The two states' parabolas cross 0.02 eV up, which is the classical barrier to capture without light. Any error in HSE06's gap passes into these energies. This capture is at the level (+4/+3), 1.01 eV above the valence-band top and 4.30 eV below the conduction-band bottom. That isn't among the levels above, since the state at a charge of +3 misses being stable by 0.28 eV where it comes nearest. In that state, with one unpaired electron and 82% of the atoms' spin on one O, it has 5 O at 1.65 to 1.79 Å, where Zr had 6 O at 2.10 Å (of which 1 O is now 2.57 Å away), and lies 0.5 Å off the site, and two O have formed a bond of 1.53 Å.", "That near the conduction-band bottom, and at so high a charge, (−1/−2) may not lie in the gap at all, given the error of the correction for the cell's size.", "HSE06 often makes so wide a gap too narrow, by a few tenths of an eV or, in the widest, by over 2 eV, so levels may lie further from one edge or both than is given, and one just inside the true gap may be missed.", "This defect has no settled list of stable charges in HSE06 or DD-RSH-CAM, so the functionals aren't compared on those, or on whether it has donor or acceptor levels. Of the levels that can be compared, (+1/0) differs most: r²SCAN, HSE06 and DD-RSH-CAM put it 19%, 14% and 29% of the way up their gaps, and differ by 15% of the gap. Levels that aren't settled in r²SCAN, HSE06 or DD-RSH-CAM are left out of this comparison, and the functionals may differ more on those. These results aren't independent: each hybrid starts from r²SCAN's structures and spins and tries no other charge, and r²SCAN takes HSE06's band edges.", "Across a series of dopants on Zr's site in this crystal, r²SCAN, HSE06 and DD-RSH-CAM agree on the trend of the levels that all three give as values. Among 10 dopants, 11 pairs of those levels have the same charges and lie at least 5% of the gap apart in some functional, and all three put 11 of these pairs in the same order. That leaves out any level that one of them doesn't settle, on which they may agree less. On whether a dopant can turn positive, negative, both or neither anywhere in the gap, they agree for 6 of the 8 whose stable charges all three give.", "The remaining notes are on the crystal's structure and ground state.", "Another structure of this formula, one from the Materials Project in space group I4_1md, lies 15 meV per atom below the crystal."]}, "run_times": {"this_property": ["Our DFT code, r²SCAN single point (6 atoms, 128 k-points): 6 s on 4 vCPUs (AMD EPYC).", "Our DFT code, HSE06 single point (6 atoms, 64 k-points): 6 s on 16 vCPUs (AMD EPYC).", "Our DFT code, r²SCAN single point with band energies (6 atoms, 216 k-points, bands at 4 k-points): 4 s on 4 vCPUs (AMD EPYC).", "Our DFT code, r²SCAN DFPT Γ-point phonons, permittivity and Born charges with their ground state (6 atoms, 128 k-points, further k-points of its own for the field's response): 28 s on 4 vCPUs (AMD EPYC).", "pydefect, finite-size charge corrections, 56 runs: 1 to 4 s each on 4 vCPUs, summing to 2.2 min.", "Its runs, timed or not, include those on the perfect crystal, and the semilocal search for the defect's structures."]}}